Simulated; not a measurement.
{"formula": "BaMn2PN", "space_group": "Cmcm", "property": "orbital make-up of the electronic states", "method": {"name": "r²SCAN, with Löwdin's projections of the states", "program": "our DFT code", "known_error": "In our tests on 61 crystals, our DFT code and VASP agreed within 0.05 eV on a centre and 1 point on a share nine times in ten, but another choice of orbitals often changes a share by 10 to 60% of itself, and typically moves a centre by 0.1 eV, or by 0.3 for an early metal's d and 0.7 for a metal's p."}, "notes": ["Our DFT code projects the states on free atoms' orbitals, made orthogonal by Löwdin's method, and our own script averages over energy, so counts and shares are approximate.", "A shell's centre is the mean energy of the middle 80% of its filled states, over all its element's atoms, and its marks are the means around their 10% and 90% points. Its count includes its share of the bonds, so a formally empty shell has one too.", "What a shell has below the lowest energy that is counted, as in the 2s bands of N, O and F, is left out, so its count can be short.", "Energies are from the valence-band top, and states are counted down to −12 eV, or −17 for Ba 5p. A shell may have gaps between its marks, so its centre is a mean and needn't be a level. Weight in a distant band can pull a mark far out, and the centre too.", "The shares of the highest filled and the lowest empty state are means over any states that are degenerate with them. Those within 0.3 eV can differ, since a flatter band nearby can outweigh that state.", "The rest of the states lies in shells that aren't named, such as most elements' outer s, or in no orbital, as between the atoms. Most metals' empty p shells aren't projected on, so their neighbours' counts and shares take in part of that weight.", "The empty d shell of Ba is projected on for the shares, and not for the counts.", "The d shell of Ba is wide enough to take in part of the neighbours' states, so its weight in the filled states can be too high.", "These states are calculated without spin–orbit coupling, which would split Ba 5p.", "The remaining notes are on the crystal's structure and ground state.", "r²SCAN can choose the wrong magnetic order, or give one to a crystal that really has none."], "caution": "The crystal's structure or ground state is in some doubt; see the notes after the results.", "values": {"filled_shells": {"Ba 5p": {"electrons_per_atom": 6.0, "centre_eV": -14.03, "lower_mark_eV": -14.5, "upper_mark_eV": -13.3}, "Mn 3d": {"electrons_per_atom": 5.5, "centre_eV": -2.8, "lower_mark_eV": -4.9, "upper_mark_eV": -0.7}, "P 3p": {"electrons_per_atom": 4.5, "centre_eV": -3.13, "lower_mark_eV": -4.8, "upper_mark_eV": -0.8}, "N 2p": {"electrons_per_atom": 4.5, "centre_eV": -3.73, "lower_mark_eV": -5.4, "upper_mark_eV": -0.8}}, "shares_within_0.3_eV_of_the_valence_band_top_percent": {"Mn 3d": 50, "N 2p": 19, "P 3p": 18, "Ba 5d": 7, "the rest": 5}, "shares_within_0.3_eV_of_the_conduction_band_bottom_percent": {"Ba 5d": 59, "Mn 3d": 29, "N 2p": 3, "P 3p": 1, "the rest": 9}, "shares_of_the_highest_filled_state_percent": {"Mn 3d": 54, "N 2p": 23, "P 3p": 14, "Ba 5d": 3, "the rest": 5}, "shares_of_the_lowest_empty_state_percent": {"Ba 5d": 58, "Mn 3d": 30, "N 2p": 3, "the rest": 9}}, "structure": {"cell": {"a": 5.493, "b": 12.582, "c": 5.423}, "sites": [["Ba", "4c", 0, 0.2471, 0.25], ["Mn", "8e", 0.2676, 0, 0], ["P", "4c", 0, 0.8856, 0.25], ["N", "4c", 0, 0.5633, 0.25]], "relaxed_in": "r²SCAN", "starting_structure": "a calculated one from the Alexandria database"}, "ground_state": {"method": "r²SCAN", "program": "our DFT code", "energy_above_hull_meV_per_atom": 24, "magnetic_order": "antiferromagnetic"}, "notes_on_the_results": {"notes": ["The highest energy at which Ba 5p holds most of the states is −13.55 eV, and the next band begins 2.45 eV above that.", "The remaining notes are on the crystal's structure and ground state.", "Without a U, the gap in r²SCAN of a compound with moments on an open d shell can be several times too narrow."]}, "run_times": {"this_property": ["Our DFT code, r²SCAN single point with density of states, 2 runs (10 atoms, 6×6×6 k-mesh, 1,210-point k-mesh for the density of states, spin-polarised): 66 to 74 s each on 16 vCPUs (AMD EPYC).", "Of these, the runs added for the analysis of the shells (methods run: r²SCAN) used 20 vCPU-minutes.", "Of these, the runs added for the analysis of the band edges (methods run: r²SCAN) used 18 vCPU-minutes.", "A calculation may also rest on runs that weren't added for it."]}}